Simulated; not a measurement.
{"formula": "Ba2CoMoO6", "space_group": "Fm-3m", "property": "lattice thermal conductivity", "of": {"temperature_K": 600}, "method": {"name": "the phonons' Boltzmann equation with three-phonon, four-phonon and isotope scattering but none by spins, and wave-like tunnelling between branches, on forces from r²SCAN+U", "program": "The DFT code, phono3py 4.13 and FourPhonon 1.3, with our own scripts for the force constants", "known_error": "In our test of r²SCAN near 300 K on 7 crystals with such strongly damped phonons, it was typically a factor of 1.4 from the measured value, and mostly too low. None of those was a metal or a magnet, or held hydrogen."}, "notes": ["The conductivity is a mean over directions, for the perfect lattice as it is at 0 K, whether or not that survives to this temperature.", "The force constants were fitted to the forces in 26 randomly displaced supercells, with Born charges found by perturbation theory with PBEsol+U, on the crystal as relaxed in that, with a U of 3.32 eV on Co and 4.38 eV on Mo.", "The strongest bonds set the cubic forces' share, which says little of a loosely held atom.", "The carriers' medians are weighted by the heat that each mode carries, and that of the free path needn't be the product of the other two. These medians follow whichever modes still carry the heat, so more scattering can raise them.", "Branches are counted from the lowest at each wavevector.", "The phonons' mesh has 729 wavevectors, and a listed mode's share of the heat is that of all its equivalent wavevectors together. The modes nearest Γ also stand for the longer waves that the mesh misses, so their shares, and those of the lowest frequencies, depend on the mesh.", "Tunnelling between branches is in the conductivity, and is left out of the shares of the heat and of the medians.", "The grains' walls are taken to scatter every phonon.", "The heat capacity and the diffusivity too are the vibrations' alone.", "Wavevectors q are in the reciprocal axes of the conventional cell.", "The remaining notes are on the crystal's structure and ground state.", "In our tests on oxides, the gap in r²SCAN with a U missed measured ones by 0.5 eV on average, and was about as often too wide as too narrow.", "r²SCAN+U can choose the wrong magnetic order, or give one to a crystal that really has none."], "caution": "Some of these results are doubtful; see the notes after them.", "structure": {"cell": {"a": 8.104}, "sites": [["Ba", "8c", 0.25, 0.25, 0.25], ["Co", "4a", 0, 0, 0], ["Mo", "4b", 0.5, 0.5, 0.5], ["O", "24e", 0.2623, 0, 0]], "relaxed_in": "r²SCAN+U (U = 2.3 eV on Co and 2.7 eV on Mo)", "starting_structure": "a measured one from the Crystallography Open Database"}, "values": {"conductivity_W_per_m_K": 2.9, "isotopically_pure_conductivity_W_per_m_K": 2.9, "conductivity_in_100_nm_grains_W_per_m_K": 2.4, "frequency_below_which_heat_is_carried_in_100_nm_grains_cm-1": {"50%": 83, "90%": 362}, "percent_of_heat_by_the_lowest_three_branches_in_100_nm_grains": 56, "lattice_thermal_diffusivity_mm2_per_s": 1.0, "isochoric_heat_capacity_MJ_per_m3_K": 2.94, "heat_carriers": {"median_free_path_nm": 11, "median_speed_km_per_s": 2.9, "median_lifetime_ps": 3.8, "percent_of_heat_capacity_that_carries_half_the_heat": 0.87}, "frequency_below_which_heat_is_carried_cm-1": {"50%": 73, "90%": 287}, "percent_of_heat_by_frequency_cm-1": {"0 to 50": 39, "50 to 100": 25, "100 to 150": 8, "150 to 200": 12, "200 to 250": 5, "250 to 300": 1, "300 to 350": 0, "350 to 400": 3, "400 to 450": 2, "over 450": 4}, "percent_of_heat_by_branch": {"1": 17, "2": 19, "3": 28, "4": 4, "5": 2, "6": 2, "7 to 30": 28}, "modes_that_carry_the_most_heat": [{"branch": 3, "at": "q = (1/9, 1/9, 1/9)", "equivalent_wavevectors": 8, "frequency_cm-1": 48, "speed_km_per_s": 5.9, "lifetime_ps": 15, "percent_of_heat": 13.2}, {"branch": 3, "at": "q = (1/3, 1/9, 1/9)", "equivalent_wavevectors": 24, "frequency_cm-1": 84, "speed_km_per_s": 4.7, "lifetime_ps": 4.2, "percent_of_heat": 5.0}, {"branch": 2, "at": "q = (2/9, 0, 0)", "equivalent_wavevectors": 6, "frequency_cm-1": 32, "speed_km_per_s": 3.4, "lifetime_ps": 19, "percent_of_heat": 3.7}, {"branch": 1, "at": "q = (2/9, 0, 0)", "equivalent_wavevectors": 6, "frequency_cm-1": 32, "speed_km_per_s": 3.4, "lifetime_ps": 19, "percent_of_heat": 3.7}, {"branch": 3, "at": "q = (2/9, 2/9, 0)", "equivalent_wavevectors": 12, "frequency_cm-1": 74, "speed_km_per_s": 5.1, "lifetime_ps": 4.6, "percent_of_heat": 3.5}, {"branch": 2, "at": "q = (2/9, 2/9, 0)", "equivalent_wavevectors": 12, "frequency_cm-1": 45, "speed_km_per_s": 3.2, "lifetime_ps": 12, "percent_of_heat": 3.4}, {"branch": 2, "at": "q = (1/3, 1/9, 1/9)", "equivalent_wavevectors": 24, "frequency_cm-1": 50, "speed_km_per_s": 2.9, "lifetime_ps": 6.8, "percent_of_heat": 3.0}, {"branch": 3, "at": "q = (2/9, 0, 0)", "equivalent_wavevectors": 6, "frequency_cm-1": 50, "speed_km_per_s": 5.2, "lifetime_ps": 6.0, "percent_of_heat": 2.9}], "heat_capacity_weighted_anharmonic_linewidth_percent_of_frequency": 4.2, "cubic_forces_at_classical_thermal_displacements_percent_of_harmonic": 23, "four_phonon_percent_of_heat_carrying_phonons_scattering": 15, "tunnelling_percent_of_conductivity": 15}, "ground_state": {"method": "r²SCAN+U", "program": "dft", "energy_above_hull_meV_per_atom": 0, "magnetic_order": "antiferromagnetic"}, "notes_on_the_results": {"notes": ["The forces are those of the antiferromagnetic state that was calculated, at 0 K. Its spins or orbitals then have less symmetry than the crystal, so the fit averages the force constants over their domains, and misses the harmonic forces by 2.8%. Heat that the spins carry is left out, and so is their scattering of phonons. That scattering would lower the lattice's part, above all where the spins are disordered. In our test at 300 K, MnF₂, MnO and MnTe, and NiO and Fe₂O₃ with a U, came out at 0.7 to 1.4 times their measured conductivities, but Cr₂O₃ at 3.4 times.", "The conductivity would be 17% higher without four-phonon scattering, and unchanged in the relaxation-time approximation.", "Our own correction for the longest sound waves, which phono3py's mesh samples poorly, gives 12% of the conductivity.", "Tunnelling isn't calculated again for the mean values without four-phonon scattering, with one isotope of each element and in grains, but is held at 0.44 W/(m K).", "By the fitted force constants, the lowest optical mode at Γ is 120 cm⁻¹, with 100% of its kinetic energy on Ba; and the lowest mode of the waves that double the cell, at L, is 82 cm⁻¹, moving the atoms mostly across the wavevector, with 75% of its kinetic energy on Ba and 16% on Mo.", "At 600 K its phonons are strongly damped. Heat then also shifts their frequencies, which is left out, and can change the value by a third or more.", "A separate calculation of its harmonic spectrum, by frozen waves, found no imaginary mode at its own wavevectors."]}, "run_times": {"this_property": ["Drawing of randomly displaced supercells: 1 s on 4 vCPUs (Intel Xeon).", "r²SCAN+U single point, 30 runs (spin-polarised): from 39 s (60 atoms, 2×2×2 k-mesh) to 6.9 min (100 atoms, 2×2×2 k-mesh) on 16 vCPUs, summing to 65 min.", "PBEsol+U single point, 4 runs (20 atoms, spin-polarised): from 11 s (24 k-points, light settings) to 22 s (32 k-points) on 4 vCPUs (AMD EPYC), summing to 68 s.", "PBEsol+U search for the lowest filling of the orbitals, 2 runs (20 atoms, 15 k-points, spin-polarised, light settings): 5 to 76 s each on 4 vCPUs (AMD EPYC).", "PBEsol+U relaxation, 2 runs (20 atoms, spin-polarised): 14 s (32 k-points, 7 steps) and 20 s (160 k-points, 2 steps) on 16 vCPUs (AMD EPYC).", "PBEsol+U single point with band energies, 3 runs (20 atoms, 160 k-points, spin-polarised): from 14 s (bands at 17 k-points) to 29 s (bands at 91 k-points) on 16 vCPUs (AMD EPYC), summing to 68 s.", "PBEsol+U DFPT permittivity and Born charges with their ground state (20 atoms, 64 k-points, 128-point k-mesh for the field's response in a reduced basis, spin-polarised): 3.5 min on 16 vCPUs (AMD EPYC).", "phono3py and FourPhonon, phonon Boltzmann transport with three-phonon scattering and randomly sampled four-phonon processes, after a fit of force constants to given forces (10 atoms, 729 three-phonon q-points): 55 s on 16 vCPUs (AMD EPYC).", "Together these used 19 vCPU-hours."]}}